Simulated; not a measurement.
{"formula": "AgSb", "space_group": "C2/m", "property": "plasma frequency and Fermi velocity", "method": {"name": "r²SCAN", "program": "The DFT code and BoltzTraP2 26.3.1", "known_error": "In our tests on 28 metals, its plasma frequencies missed the measured ones by 13% in the median and were mostly too high, most of all in the magnets Fe and FeSn, at 1.7 and 2.6 times the measured."}, "notes": ["BoltzTraP2 interpolated the bands from 557 irreducible k-points. The sums over the Fermi surface are at 300 K, without spin–orbit coupling. The plasma frequency is Drude's, unscreened. All electrons are taken to have one mean free path λ, which isn't calculated. Correlations that make electrons heavier are left out."], "values": {"plasma_frequency_eV": 6.69, "rms_fermi_velocity_1e5_m_per_s": 12.4, "resistivity_times_mean_free_path_1e-16_ohm_m2": 14.2, "lowest_plasma_frequency_eV": 4.77, "highest_plasma_frequency_eV": 9.08, "resistivity_times_mean_free_path_along_best_axis_1e-16_ohm_m2": 8.39, "resistivity_times_mean_free_path_along_worst_axis_1e-16_ohm_m2": 25.4}, "structure": {"cell": {"a": 13.173, "b": 3.266, "c": 4.656, "beta": 103.4}, "sites": [["Ag", "4i", 0.1638, 0, 0.0642], ["Sb", "4i", 0.3874, 0, 0.4696]], "relaxed_in": "r²SCAN", "starting_structure": "a calculated one from the Alexandria database"}, "ground_state": {"method": "r²SCAN", "program": "dft", "energy_above_hull_meV_per_atom": 111, "magnetic_order": "none"}, "notes_on_the_results": {"notes": ["The plasma frequency is 9.08 eV along b, 5.40 at 28° from [10−1] and 4.77 at 24° from [101], with a root mean square of 6.69. On their own k-mesh, these sums have 0.27 states per eV and atom at the Fermi level.", "The resistivity times λ is 8.39 × 10⁻¹⁶ Ω m² along b, 18.8 at 20° from c and 25.4 at 13° from [101], with a harmonic mean of 14.2."]}, "run_times": {"this_property": ["r²SCAN single point with band energies, 2 runs (4 atoms, 540 k-points): 14 s (bands at 213 k-points) and 20 s (bands at 320 k-points) on 4 vCPUs (Intel Xeon).", "r²SCAN single point with band energies (4 atoms, 540 k-points, bands at 557 k-points): 7 s on 16 vCPUs (Intel Xeon).", "BoltzTraP2, band interpolation and Boltzmann transport, 2 runs (4 atoms, 3 bands): 5 s (213 irreducible k-points) and 6 s (557 irreducible k-points) on 4 vCPUs (AMD EPYC).", "Together these used 4.9 vCPU-minutes."]}}